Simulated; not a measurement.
{"formula": "Rb4BaPu3O12", "space_group": "Im-3m", "property": "band gap", "method": {"name": "HSE06, without phonons or spin–orbit coupling", "program": "dft", "known_error": "We have no test on such magnets, and in our tests on four magnetic dioxides of actinides HSE06 missed the measured gap by 0.3 eV on average."}, "notes": ["The least direct gap is taken within one spin.", "HSE06's band edges were sought on its k-mesh, at points where the ground state's bands lie at or near their edges, and where its own levels pointed to a narrower gap. So a place that symmetry doesn't fix is usually taken from those bands, and is only rough.", "HSE06 with spin–orbit coupling isn't set up here for magnets.", "Spin–orbit coupling, which is left out, splits a partly filled f shell, and may change this gap markedly.", "Coordinates of k are in the reciprocal axes of the conventional cell.", "The remaining notes are on the crystal's structure and ground state.", "A partly filled 5f shell has several states in r²SCAN, and a calculation can end in one that is up to 0.1 eV per atom above the lowest, with another gap and another ranking of the magnetic orders.", "r²SCAN puts the filled 5f levels of plutonium too high and the empty ones too low, so the real gap may be much wider than r²SCAN's, as it was by 1.5 to 2 eV in our tests of three dioxides.", "The ground state's two gaps alone don't show whether spin–orbit coupling has inverted the bands.", "r²SCAN can choose the wrong magnetic order, or give one to a crystal that really has none."], "caution": "The crystal's structure or ground state is in some doubt; see the notes after the results.", "values": {"band_gap_eV": 1.93, "gap_type": "indirect", "valence_top_at": "P", "conduction_bottom_at": "H", "least_direct_gap_eV": 2.14, "least_direct_gap_at": "near k = (0.5, 0.5, 0.29)", "band_gap_with_spin_orbit_eV": null}, "structure": {"cell": {"a": 8.803}, "sites": [["Rb", "8c", 0.25, 0.25, 0.25], ["Ba", "2a", 0, 0, 0], ["Pu", "6b", 0, 0.5, 0.5], ["O", "12d", 0.25, 0, 0.5], ["O", "12e", 0.2874, 0, 0]], "relaxed_in": "r²SCAN", "starting_structure": "a calculated one from the Alexandria database"}, "ground_state": {"method": "r²SCAN", "program": "dft", "energy_above_hull_meV_per_atom": 25, "band_gap_eV": 0.41, "band_gap_with_spin_orbit_eV": 0.15, "magnetic_order": "ferromagnetic"}, "notes_on_the_results": {"notes": ["Both edges belong to the majority spin.", "The remaining notes are on the crystal's structure and ground state.", "The ground state's moments on plutonium are the spins alone, without the orbital moments that spin–orbit coupling brings. The real moments on plutonium, and their order, may be quite different, or they may vanish."]}, "run_times": {"this_property": ["HSE06 single point with band energies, 2 runs (20 atoms, 3×3×3 k-mesh, bands at 5 k-points, spin-polarised): 3.1 to 3.3 min each on 16 vCPUs (Intel Xeon).", "PBEsol+U single point, 2 runs (20 atoms, 2×2×2 k-mesh, spin-polarised): 11 to 12 s each on 4 vCPUs (Intel Xeon).", "PBEsol+U search for the lowest filling of the orbitals (20 atoms, 2×2×2 k-mesh, spin-polarised, light settings): 3.6 min on 4 vCPUs (Intel Xeon).", "Together these used 2.0 vCPU-hours."]}}